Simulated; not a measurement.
{"formula": "CaPt4Sn", "space_group": "F-43m", "property": "electric field gradients and quadrupole couplings", "method": {"name": "r²SCAN", "program": "dft", "known_error": "These runs use's own PAW data, which differ from the ground state's."}, "notes": ["The gradients are for atoms at rest. Vzz is the tensor's principal value of largest size.", "Spin–orbit coupling is left out, which can move the gradients at and beside Pt and Sn. In our tests it moved some heavy elements' by next to nothing, and Bi's in Bi₂Se₃ by over half.", "We haven't compared a gradient at Pt with measurement, so the known error doesn't cover it."], "values": {"sites": {"Ca": {"Vzz_1e21_V_per_m2": 0.0}, "Pt": {"Vzz_1e21_V_per_m2": -29.3, "asymmetry": 0.0, "Vzz_axis": "along ⟨111⟩"}, "Sn": {"Vzz_1e21_V_per_m2": 0.0}}}, "structure": {"cell": {"a": 7.609}, "sites": [["Ca", "4a", 0, 0, 0], ["Pt", "16e", 0.6248, 0.6248, 0.6248], ["Sn", "4c", 0.25, 0.25, 0.25]], "relaxed_in": "r²SCAN", "starting_structure": "a calculated one from the Alexandria database"}, "ground_state": {"method": "r²SCAN", "program": "dft", "energy_above_hull_meV_per_atom": 114, "magnetic_order": "none"}, "notes_on_the_results": {"notes": ["Among the atoms of Pt, Vzz lies along 4 different directions.", "By Löwdin's projections in the DFT code, Pt's d orbitals hold 9.01 electrons, and dxy + dx²−y² − (dxz + dyz)/2 − dz² is +0.15, with z along the axis of Vzz. These counts move charge from anions to cations, so they compare only between sites with like neighbours, and to about 0.03 electron. A positive imbalance makes Vzz more positive, but uneven p orbitals, which aren't counted, often outweigh it.", "The gradient at Pt is what is left of large parts that cancel."]}, "run_times": {"this_property": ["r²SCAN single point with electric field gradients (6 atoms, 15×15×15 k-mesh): 55 s on 4 vCPUs (Intel Xeon).", "r²SCAN single point with electric field gradients on a coarser k-mesh as a check (6 atoms, 12×12×12 k-mesh): 18 s on 4 vCPUs (Intel Xeon).", "r²SCAN single point (6 atoms, 9×9×9 k-mesh): 12 s on 4 vCPUs (AMD EPYC).", "Together these used 5.7 vCPU-minutes."]}}